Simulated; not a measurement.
{"formula": "BaSrCaSeO6", "space_group": "F-43m", "property": "Seebeck coefficient against doping and temperature", "of": {"carriers": "electrons"}, "method": {"name": "Boltzmann equation at a constant relaxation time, on r²SCAN's bands with spin–orbit coupling", "program": "The DFT code and BoltzTraP2 26.3.1", "known_error": "In our only tests with gaps over 1 eV in r²SCAN, on three oxides and TiCoSb, whose gaps reach 2.2 eV, it fell short of all 14 measured coefficients, typically by a third."}, "notes": ["BoltzTraP2 interpolated the bands from 57 k-points that symmetry leaves distinct, and misses further points near the edges by about 1 meV.", "Each mass is that of one parabolic band with as many electrons and the same conductivity or Seebeck coefficient.", "While one sign of carrier conducts, the coefficient depends on how the relaxation time changes with energy, and not on its length. The second set of values has scattering in proportion to the density of states, which in doped crystals missed measurements by more, nearly always falling short, and sometimes had the wrong sign.", "Doping only moves the Fermi level in the static crystal's bands, which is crude at 10²¹ per cm³. Phonon drag and polarons are left out, and whether the crystal can be so doped or so heated isn't calculated.", "The remaining notes are on the crystal's structure and ground state.", "The gap in r²SCAN is typically 20 to 30% too narrow, by our tests."], "caution": "The crystal's structure or ground state is in some doubt; see the notes after the results.", "values": {"net_doping_per_cm3": [1e+18, 1e+19, 1e+20, 1e+21], "seebeck_coefficient_microvolt_per_K": {"300 K": [-415, -224, -76, -51], "600 K": [-515, -320, -151, -90], "900 K": [-597, -401, -224, -119]}, "seebeck_coefficient_with_scattering_by_density_of_states_microvolt_per_K": {"300 K": [-362, -176, -43, 5], "600 K": [-451, -256, -82, 19], "900 K": [-506, -309, -124, 6]}, "conductivity_over_relaxation_time_1e18_per_ohm_m_s": {"300 K": [0.049, 0.49, 4.5, 30], "600 K": [0.045, 0.45, 4.2, 28], "900 K": [0.039, 0.39, 3.7, 26]}, "fermi_level_above_the_conduction_band_bottom_eV": {"300 K": [-0.06, 0.01, 0.13, 0.39], "600 K": [-0.18, -0.05, 0.11, 0.37], "900 K": [-0.33, -0.15, 0.06, 0.33]}, "conductivity_mass_in_electron_masses": {"300 K": [0.57, 0.58, 0.63, 0.93], "600 K": [0.62, 0.63, 0.68, 0.99], "900 K": [0.71, 0.72, 0.77, 1.1]}, "seebeck_mass_in_electron_masses": {"300 K": [0.54, 0.55, 0.56, 1.7], "600 K": [0.59, 0.59, 0.66, 1.6], "900 K": [0.74, 0.75, 0.85, 1.5]}, "highest_power_factor_over_relaxation_time_1e10_W_per_m_K2_s": {"300 K": 7.8, "600 K": 23, "900 K": 37}, "doping_at_that_power_factor_per_cm3": {"300 K": 1e+21, "600 K": 1e+21, "900 K": 1e+21}, "seebeck_coefficient_at_that_power_factor_microvolt_per_K": {"300 K": -51, "600 K": -90, "900 K": -119}, "with_a_coefficient_of_at_least_100_microvolt_per_K": {"highest_power_factor_over_relaxation_time_1e10_W_per_m_K2_s": {"300 K": 2.9, "600 K": 19}, "doping_at_that_power_factor_per_cm3": {"300 K": 3e+19, "600 K": 6e+20}, "seebeck_coefficient_at_that_power_factor_microvolt_per_K": {"300 K": -137, "600 K": -100}}, "gap_of_these_bands_eV": 3.27}, "structure": {"cell": {"a": 8.111}, "sites": [["Ba", "4a", 0, 0, 0], ["Sr", "4b", 0.5, 0.5, 0.5], ["Ca", "4c", 0.25, 0.25, 0.25], ["Se", "4d", 0.75, 0.75, 0.75], ["O", "24g", 0.5273, 0.25, 0.25]], "relaxed_in": "r²SCAN", "starting_structure": "a calculated one from the Materials Project"}, "ground_state": {"method": "r²SCAN", "program": "dft", "energy_above_hull_meV_per_atom": 10, "magnetic_order": "none"}, "notes_on_the_results": {"notes": ["The bands have a gap of 3.27 eV, against a gap of 3.28 eV without spin–orbit coupling.", "Within 0.3 eV of their bottom, the conduction bands have minima at Γ (one valley) and at X (3 valleys, 0.30 eV higher). Valleys with a barrier of under 15 meV between them count as one.", "The highest power factor is sought among the dopings of 10¹⁷ to 10²¹ per cm³ that give the coefficient the carriers' own sign, and leave the Fermi level within 0.5 eV of the gap. At 300, 600 and 900 K it is still rising at one of those limits. At 300 and 600 K its coefficient is under 100 μV/K in size, so the carriers' own conduction of heat would leave a poor thermoelectric.", "The remaining notes are on the crystal's structure and ground state.", "Learned potentials relaxed some other structures of this formula and put them higher, and DFT didn't calculate them, so one may still be lower."]}, "run_times": {"this_property": ["r²SCAN+SOC single point with band energies, 2 runs (10 atoms, 4×4×4 k-mesh): 18 s (bands at 2 k-points) and 32 s (bands at 20 k-points) on 4 vCPUs (Intel Xeon).", "r²SCAN+SOC single point with band energies (10 atoms, 4×4×4 k-mesh, bands at 59 k-points): 14 s on 16 vCPUs (Intel Xeon).", "BoltzTraP2, band interpolation and Boltzmann transport (10 atoms, 14 bands, 57 irreducible k-points): 6 s on 4 vCPUs (AMD EPYC).", "BoltzTraP2, band interpolation and search for valleys (10 atoms, 14 bands, 57 irreducible k-points): 3 s on 4 vCPUs (AMD EPYC).", "Together these used 7.7 vCPU-minutes."]}}